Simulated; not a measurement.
{"formula": "KCeMnWO6", "space_group": "R3m", "property": "effective masses", "method": {"name": "r²SCAN+U without spin–orbit coupling or phonons, as the bare bands' conductivity masses, averaged over each edge's carriers at 300 K", "program": "The DFT code and BoltzTraP2 26.3.1"}, "notes": ["A carrier's mass is the harmonic mean over directions.", "The distance to the next band is the least at one k-point, among the states within 0.1 eV of the edge.", "The masses are averaged over magnetic domains.", "Spin–orbit coupling on its heavy atoms can change the masses markedly.", "The moments are held in their order, which a real crystal may have lost at 300 K. Another order, even of nearly the same energy, can halve or double a heavy mass.", "Values are capped at 50 mₑ. A heavier mass is only rough, and the interpolation's noise can make it far too light.", "These masses can depend strongly on the U, and with the same U two codes differed by a quarter in one of our tests. Real carriers in such a crystal may hop as small polarons, which are left out.", "The remaining notes are on the crystal's structure and ground state.", "An order of f orbitals can distort a crystal far more here than it really does.", "In our tests on oxides, the gap in r²SCAN with a U missed measured ones by 0.5 eV on average, and was about as often too wide as too narrow.", "r²SCAN+U can choose the wrong magnetic order, or give one to a crystal that really has none."], "caution": "Some of these results are doubtful; see the notes after them.", "structure": {"cell": {"a": 5.742, "c": 13.903}, "sites": [["K", "3a", 0, 0, 0], ["Ce", "3a", 0, 0, 0.4758], ["Mn", "3a", 0, 0, 0.7492], ["W", "3a", 0, 0, 0.2499], ["O", "9b", 0.1503, 0.8497, 0.3442], ["O", "9b", 0.1742, 0.8258, 0.8464]], "relaxed_in": "r²SCAN+U (U = 1 eV on Ce, 1.7 eV on Mn and 3 eV on W)", "starting_structure": "a calculated one from the Alexandria database"}, "values": {"electron_mass_mₑ": 6.7, "electron_masses_by_direction_mₑ": {"in the ab plane": 6.4, "along c": 7.2}, "electron_density_of_states_mass_mₑ": 5.6, "effective_density_of_conduction_states_at_300_K_per_cm3": 3.3e+20, "distance_to_the_next_conduction_band_of_its_spin_eV": 0.07, "hole_mass_mₑ": "over 50", "hole_masses_by_direction_mₑ": {"in the ab plane": "over 50", "along c": "over 50"}, "hole_density_of_states_mass_mₑ": 35, "effective_density_of_valence_states_at_300_K_per_cm3": 5.1e+21, "distance_to_the_next_valence_band_of_its_spin_eV": 0.03}, "ground_state": {"method": "r²SCAN+U", "program": "dft", "energy_above_hull_meV_per_atom": 71, "magnetic_order": "antiferromagnetic"}, "notes_on_the_results": {"notes": ["Holes: 96 mₑ in the ab plane and 88 along c, with a harmonic mean of 93. Their density-of-states mass, with all bands and valleys, is 34.6 mₑ. At the edge's own wavevector, the next band of its spin lies 0.09 eV lower. Among the states within 0.1 eV of the edge, that vertical distance falls to about 0.03 eV.", "The conduction band may be cerium's 4f, which r²SCAN misplaces.", "The magnetic cell is twice as large as the crystal's primitive cell. That folds the bands, so the next band can be the same one, brought from another wavevector.", "The remaining notes are on the crystal's structure and ground state.", "The crystal's relaxation began in space group F-43m with 10 atoms in the primitive cell, and didn't keep that symmetry.", "Another structure of this formula, one from the Materials Project in space group Cm, lies 41 meV per atom below the crystal.", "In rougher runs, whose k-points may differ, another magnetic order lies only 1.1 meV per Ce or Mn atom above the one that is given, and has a gap in r²SCAN+U that is about 0.3 eV narrower."], "on_the_method": {"known_error": "We have no test on magnets or on bands as narrow as its electrons' and holes', whose masses depend strongly on the functional and the U, and whose real carriers often hop as small polarons."}}, "run_times": {"this_property": ["r²SCAN+U single point with band energies, 5 runs (20 atoms, 200 k-points, spin-polarised): from 3.1 min (bands at 68 k-points) to 5.5 min (bands at 320 k-points) on 16 vCPUs (Intel Xeon), summing to 22 min.", "BoltzTraP2, band interpolation and Boltzmann transport (20 atoms, 14 bands, 363 irreducible k-points): 11 s on 4 vCPUs (AMD EPYC).", "Together these used 5.8 vCPU-hours."]}}